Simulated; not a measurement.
{"formula": "CuScO2", "space_group": "R-3m", "property": "point defect", "of": {"defect": "interstitial H"}, "method": {"name": "DD-RSH-CAM supercell at one k-point, with the atoms held where r²SCAN left them after a search in PBEsol, and corrected for its size", "program": "VASP 6.6.1, with our DFT code for the band gap and the permittivities, and pydefect 0.10.1 for the correction", "known_error": "Hydrogen's levels were 0.13 eV from measured ones on average in eight semiconductors, though in wide gaps it came out deep where a shallow state is also seen."}, "notes": ["Charges from +1 to −1 were calculated, in a supercell of 60 atoms whose images lie 9.6 Å apart. There, at one mean-value k-point, away from Γ, VASP relaxed eleven defect structures with PBEsol, and then, with r²SCAN, the best at each charge that the defect held. A relaxation stops, often at its first step in the second functional, once it is predicted to gain under 4 meV more in the first or 8 meV in the second, and that gain is counted. One that runs out of steps may have up to 50 meV left. The size correction (after Kumagai and Oba) uses a static permittivity of 8.0 to 14.8 by axis.", "Only its likeliest places were calculated, so a lower one may have been missed. Only the nearest neighbours are listed, so longer bonds may be left out.", "The remaining notes are on the crystal's structure and ground state.", "r²SCAN binds monovalent Cu in oxides too weakly against divalent Cu and the metal, by about 0.1 eV for each Cu atom in our test against measurement. So it makes Cu₂O unstable against CuO and Cu, though the real one is stable.", "r²SCAN puts Cu's and Ag's filled d levels too high, so such a compound's gap is typically 0.8 to 1.5 eV too narrow, and can close."], "structure": {"cell": {"a": 3.216, "c": 17.031}, "sites": [["Cu", "3a", 0, 0, 0], ["Sc", "3b", 0, 0, 0.5], ["O", "6c", 0, 0, 0.107]], "relaxed_in": "r²SCAN", "starting_structure": "a measured one from the Crystallography Open Database"}, "values": {"host_band_gap_eV": 4.61, "stable_charges": [1, 0, -1], "transition_levels": [{"charges": "+1/0", "above_valence_band_eV": 1.94, "below_conduction_band_eV": 2.66}, {"charges": "0/-1", "above_valence_band_eV": 2.88, "below_conduction_band_eV": 1.73}]}, "ground_state": {"method": "r²SCAN", "program": "our DFT code", "energy_above_hull_meV_per_atom": 12, "magnetic_order": "none"}, "notes_on_the_results": {"notes": ["VASP then ran DD-RSH-CAM on three of the defect's structures and on the perfect cell, with the atoms held. Those are the states that were stable in r²SCAN or might become so, and the hybrid hasn't tested any other charge. The valence-band top is the perfect cell's highest level, moved by r²SCAN's step from its k-point to the true top, and the gap of 4.6 eV is DD-RSH-CAM's by our DFT code. DD-RSH-CAM's share of exact exchange falls from 100% at short range to 18% at long range, which is the inverse of the crystal's electronic permittivity, and is half way between at 0.3 Å. In our tests DD-RSH-CAM gives Cu₂O its measured gap, but makes those of CuCl, CuBr and CuI 0.5 to 0.8 eV too wide.", "As the Fermi level rises through the gap, the defect's charge goes from +1 to 0, then −1. (+1/0) lies 1.94 eV above the valence-band top and 2.66 eV below the conduction-band bottom. (0/−1) lies 2.88 eV above the valence-band top and 1.73 eV below the conduction-band bottom.", "Counting from the valence-band top, the study from r²SCAN's energies, in HSE06's gap of 3.6 eV, has (+1/0) at 1.25 eV; (0/−1) at 2.13 eV. That puts (+1/0) 2.35 eV and (0/−1) 1.47 eV below HSE06's conduction-band bottom.", "At a charge of +1, it has 1 O at 0.99 Å. At a charge of 0, with one unpaired electron and 69% of the atoms' spin on three Cu, it has 3 Cu at 1.72 Å. At a charge of −1, it has 3 Cu at 1.74 Å and 1 Sc at 2.22 Å."]}, "run_times": {"this_property": ["Our DFT code, r²SCAN DFPT permittivity and Born charges with their ground state (4 atoms, 338 k-points, further k-points of its own for the field's response): 11 s on 4 vCPUs (AMD EPYC).", "Our DFT code, RPA@r²SCAN dielectric matrix at one q-point with its ground state (4 atoms, 16 k-points, 456 empty bands, 150 eV screening cutoff): 5 s on 4 vCPUs (AMD EPYC).", "Our DFT code, DD-RSH-CAM single point (4 atoms, 196 k-points): 12 s on 16 vCPUs (AMD EPYC).", "Our DFT code, DD-RSH-CAM's screened stand-in single point with band energies, 2 runs (4 atoms, 196 k-points): 19 s (bands at 1 k-point) and 20 s (bands at 3 k-points) on 16 vCPUs (AMD EPYC).", "Our DFT code, r²SCAN single point (4 atoms, 196 k-points): 3 s on 4 vCPUs (AMD EPYC).", "Our DFT code, HSE06 single point with band energies, 2 runs (4 atoms, 196 k-points): 7 s (bands at 1 k-point) and 23 s (bands at 3 k-points) on 16 vCPUs (AMD EPYC).", "Our DFT code, r²SCAN single point with band energies (4 atoms, 432 k-points, bands at 4 k-points): 3 s on 4 vCPUs (AMD EPYC).", "Our DFT code, r²SCAN DFPT Γ-point phonons, permittivity and Born charges with their ground state (4 atoms, 338 k-points, further k-points of its own for the field's response): 13 s on 4 vCPUs (AMD EPYC).", "pydefect, finite-size charge corrections, 13 runs: 2 to 3 s each on 4 vCPUs, summing to 30 s.", "Its runs, timed or not, include those on the perfect crystal, and the semilocal search for the defect's structures."]}}